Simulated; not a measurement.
{"formula": "SrCaPdAu", "space_group": "Amm2", "property": "Mössbauer parameters", "of": {"nucleus": "197Au"}, "method": {"name": "r²SCAN", "program": "dft", "known_error": "Those of linear gold(I) were 11 to 38% too small, and those of square-planar gold(III) up to 1.9 mm/s off, most of all where the measured one is near zero."}, "notes": ["Spin–orbit coupling is left out, which can move the gradients at and beside Au. In our tests it moved some heavy elements' by next to nothing, and Bi's in Bi₂Se₃ by over half.", "The line was fitted to shifts from −1.47 to +2.45 mm/s, so one outside that range may be further off."], "values": {"sites": {"Au": {"isomer_shift_mm_per_s": null, "quadrupole_splitting_mm_per_s": 2.2, "Vzz_1e21_V_per_m2": 20.7, "asymmetry": 0.09, "Vzz_axis": "along b"}}}, "structure": {"cell": {"a": 4.541, "b": 4.153, "c": 11.162}, "sites": [["Sr", "2a", 0, 0, 0], ["Ca", "2b", 0.5, 0, 0.2804], ["Pd", "2a", 0, 0, 0.72], ["Au", "2b", 0.5, 0, 0.57]], "relaxed_in": "r²SCAN", "starting_structure": "a calculated one from the Alexandria database"}, "ground_state": {"method": "r²SCAN", "program": "dft", "energy_above_hull_meV_per_atom": 13, "magnetic_order": "none"}, "notes_on_the_results": {"notes": ["The parameters are for atoms at rest. Velocities are for the γ ray of 77.3 keV. The splitting has the sign of eQVzz, for the ground level's tabulated quadrupole moment Q of +547 mb (Stone, IAEA, INDC(NDS)-0833, 2021).", "At Au the isomer shift comes out as +6.94 mm/s.", "By Löwdin's projections in the DFT code, Au's d orbitals hold 9.69 electrons, and dxy + dx²−y² − (dxz + dyz)/2 − dz² is −0.01, with z along the axis of Vzz. These counts move charge from anions to cations, so they compare only between sites with like neighbours, and to about 0.03 electron. A positive imbalance makes Vzz more positive, but uneven p orbitals, which aren't counted, often outweigh it.", "The isomer shift is against a source in Pt, from the density at the nucleus by a straight line that is fitted to the measured shifts of 12 sites. It misses those by nearly a fifth of their range, so the shift isn't given as a value."]}, "run_times": {"this_property": ["r²SCAN single point with electric field gradients (4 atoms, 9,600 k-points): 1.7 min on 4 vCPUs (AMD EPYC).", "r²SCAN single point with electric field gradients on a coarser k-mesh as a check (4 atoms, 3,900 k-points): 49 s on 4 vCPUs (Intel Xeon).", "r²SCAN single point (4 atoms, 2,112 k-points): 50 s on 4 vCPUs (AMD EPYC).", "Together these used 14 vCPU-minutes."]}}